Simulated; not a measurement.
{"fragment": "Al(C2H5)3", "formula": "AlC6H15", "covered_by": "CH2CHCH2*, 2 in the cell, or 2.2 a nm²", "face": "CoAl(110)", "about": "Part of a network of reactions for the thermal atomic layer deposition of CoAl on itself. The slab was cut from the crystal at rev-vdW-DF2's lattice (a = 2.839 Å), and is 6.2 Å thick, with its lowest 50% of atoms held and Al and Co outermost. It's the face that NiAl and RhAl have lowest in rev-vdW-DF2, and its surface energy is 5% above that of CoAl's own lowest, (210), at the middle of the film's range of chemical potentials. In rev-vdW-DF2's tests of this slab with Cl, CO and an adatom, a finer k-mesh than the energies' moved an energy of adsorption by up to 0.02 eV (0.8%), a wider cell (where the site was the same) by 0.006 eV (0.3%), and more held layers by 0.04 eV (1.9%), where the percentages are of those energies' mean size. The clean slab has no moment in rev-vdW-DF2, but r²SCAN+rVV10 has a magnetic state that is 41 meV an atom lower, which isn't used.", "method": "Plane-wave PAW DFT in our DFT code. rev-vdW-DF2 made the structures and vibrations, from starts that learned potentials proposed, and r²SCAN+rVV10, optB88-vdW and RPBE are single points on those structures. optB88-vdW is close kin to rev-vdW-DF2, so their agreement shows little. RPBE has no dispersion, so it binds large fragments too weakly, to the slab and to each other. A star marks what is adsorbed. Energies are electronic, with no zero-point energy unless they say so. PET-MAD ran with D3 dispersion. The slab is Al32Co32, with its lowest 32 atoms held, in a cell of 0.91 nm² by 25 Å, with a dipole correction. Its k-mesh is 2×2 shifted for structures and 3×3 shifted for energies, which are extrapolated from a Gaussian smearing of 0.2 eV. Each energy had a search for lower electronic states. rev-vdW-DF2's also tested for a magnet, and the other methods have spin only where it found one. In a bond or a structure the slab's atoms are marked (s) and the layer's (l), and z is from the slab's highest atom under the layer alone. Atoms count as bonded within 1.22 times the sum of their covalent radii plus 0.1 Å, and hollows of different stacking aren't told apart. Wavenumbers are with the slab held still, so by the reduced mass the stretch of a bond to one of its atoms is too low, by up to about half where that atom is much the lighter. The layer is held still too, so the stretch of a heavy atom's bond to one of its light atoms can be several times too low. The layer's copies are spectators, and whatever the equation names is added to them. Every structure has that same count, which stay whole on the slab but are arranged anew, and its energy is taken against the layer alone, as its own search arranged it, which needn't be the lowest way. What is added can squeeze the spectators into the rest of a small cell, which can cost more than on a wide face at this coverage. Only a metal atom that is added, bare or in a complex, may bond to spectators, and not if one of its ligands is their like. Any other bond to one counts as another species, and so as another step. Whether such a layer would form, or last at a process's temperature, isn't tested here.", "the_layer_alone_in_rev-vdW-DF2": {"copies_by_their_bonds": {"C to 1 Co (×3)": 2}}, "known_errors": ["Against 9 binding energies of H, O and small molecules on Ru, Rh and Ir, derived from measurements, the mean absolute error was 0.33 eV (29% of the mean size) in rev-vdW-DF2, 0.49 (43%) in r²SCAN+rVV10, 0.33 (29%) in optB88-vdW and 0.29 (25%) in RPBE. In rev-vdW-DF2, all of them were too strong. RPBE's error is mostly that of NH₃ and two alkanes, which it binds too weakly or not at all. In rev-vdW-DF2, 7 differences between them of over 0.2 eV (0.61 on average) were 25% off, and 100% had the right sign. So rev-vdW-DF2 missed our pass mark (0.2 eV and 25%, with differences under 50% off and 85% right in sign). Trends between faces are barely tested. No measured case had a halogen, a precursor or a large ligand, or was on Mo or a compound.", "In all 26 whole reactions that were checked against tabulated enthalpies (of metal halides, carbonyls and RuO₄), all four methods put the way from the gaseous precursor to the film too far uphill, by a mean 1.6 to 1.9 eV a molecule (47% to 57% of the mean size). Their spread doesn't show this error, and how it's shared among the steps is unknown.", "That check is of clean faces. Among spectators only two values were checked, water's binding among O on Ru and CO's barrier to burning among O on Rh (with 0.44 of a layer, against the measured 0.5), and the mean absolute error was 0.18 eV (20% of the mean size) in rev-vdW-DF2, 0.33 (37%) in r²SCAN+rVV10, 0.18 (21%) in optB88-vdW and 0.27 (30%) in RPBE. These are too few for a pass.", "A lower arrangement may exist. A fragment that is no step's reactant has seldom had such a start.", "Of 161 random states and tops on covered faces, a search twice as long from another seed found one lower by over 0.1 eV for 29 (18%), by 1.12 eV at most, and only a higher one for 25. It found one for 1 of the 2 that had none.", "In 14 random cases with no spin in the narrower cells, VASP's r²SCAN+rVV10 gave the saddles' heights over their two ends within 0.008 eV of this program's on average (1.0% of their mean size), and 0.04 eV at worst."], "search": "The learned potential PET-MAD relaxed 56 starts, and then 32 changes to the lowest. The starts brought the free molecule down onto the layer or into a hole in it, or took its poses from the clean face, so a lower form may lie behind a barrier. One more had DFT's state on the clean face, held while the spectators settled. Some were set aside, as it broke up (2 starts). Another learned potential relaxed the lowest again. DFT relaxed 7 of the proposed structures.", "reaction": "Al(C2H5)3(g) → Al(C2H5)3*", "its_energy_eV": {"covered": {"rev-vdW-DF2": -1.1, "r²SCAN+rVV10": -1.26, "optB88-vdW": -1.21, "RPBE": 0.73, "range": "1.99 eV, 185% of their mean size (0.16 eV without RPBE)", "signs": "differ, but only by RPBE's"}, "clean": {"rev-vdW-DF2": -1.7, "r²SCAN+rVV10": -1.89, "optB88-vdW": -1.68, "RPBE": -0.24}}, "rise_from_the_clean_face_eV": {"rev-vdW-DF2": 0.59, "r²SCAN+rVV10": 0.63, "optB88-vdW": 0.46, "RPBE": 0.98, "range": "0.52 eV, 78% of their mean size (0.17 eV without RPBE)", "signs": "agree"}, "entrance": "PET-MAD pressed the molecule through the layer onto the slab and lifted it off in several ways, and DFT relaxed only the highest point of the lowest one or two, with the height of its centre held and springs that keep its bonds from stretching far, which can raise it. A point whose layer then moved by over 0.8 Å is passed over, so the easiest way in may be lower. It lay 3.1 Å from the slab, and at -0.46 eV against the free molecule in rev-vdW-DF2. So no clear barrier over the gas was seen, but the potential may hide one further in. The layer moved by up to 0.5 Å in that relaxation, so a point further in may lie higher.", "in_rev-vdW-DF2": {"bonded": "Al to 2 Al and 1 Co", "bonded_on_the_clean_face": "Al to 2 Al and 2 Co; C to 1 Co", "bonds_to_the_slab_Å": {"Al1–Co(s)": [2.71], "Al1–Al(s)": [3.12, 3.15]}, "own_bonds_Å": {"Al1–C2": 2.02, "C2–C5": 1.54, "Al1–C9": 2.03, "C9–C12": 1.54, "Al1–C16": 2.06, "C16–C19": 1.52, "C19–H22": 1.14}, "bader_charge_e": -0.13, "bader_charges_e": {"Al1": 2.09, "C2": -0.6, "C5": 0.03, "C9": -0.6, "C12": 0.03, "C16": -0.62, "C19": 0.02}, "work_function_eV": {"the_layer_alone": 4.2, "with_it": 4.58}, "wavenumbers_cm-1": "56 60 68 84 90 96 103 132 153 162 164 177 215 219 247 272 298 307 452 533 536 551 588 630 837 877 893 906 916 923 971 972 996 1111 1130 1147 1171 1198 1217 1299 1322 1352 1358 1374 1378 1403 1408 1439 1443 1449 1454 2475 2860 2876 2888 2904 2909 2910 2922 2932 2955 2959 2973 2982 2987 2996", "to_the_nearest_spectators_Å": ["H3–H(l) 1.83", "Al1–H(l) 2.79"], "structure_Å": "Al1 0.00 0.00 2.49; C2 0.85 -1.41 3.67; H3 1.06 -2.35 3.15; H4 1.84 -1.00 3.94; C5 0.08 -1.72 4.96; H6 -0.16 -0.81 5.54; H7 -0.88 -2.22 4.75; H8 0.65 -2.38 5.64; C9 0.88 1.74 3.06; H10 1.94 1.52 2.85; H11 0.63 2.61 2.43; C12 0.70 2.09 4.55; H13 1.28 2.99 4.84; H14 -0.35 2.29 4.80; H15 1.03 1.27 5.20; C16 -2.01 0.06 2.93; H17 -1.96 -0.21 4.00; H18 -2.67 -0.72 2.49; C19 -2.69 1.41 2.81; H20 -2.20 2.18 3.42; H21 -3.77 1.40 3.06; H22 -2.64 1.83 1.75; Al(s) -1.84 -0.46 0.02; Al(s) -0.26 1.88 -0.03; Co(s) 0.58 -0.39 -0.13; H(l) 1.56 -3.88 2.28; H(l) -1.20 -2.52 2.41"}, "doubts": ["Some of these results are doubtful; see the notes after them."], "notes_on_the_results": {"doubts": ["In rev-vdW-DF2 1 of 7 starts of Al(C2H5)3* didn't stay as they were. The lowest of those became Al(C2H5)2* + C2H5*, 0.11 eV below the given state, which may be short-lived.", "In rev-vdW-DF2 4 of 5 starts of Al(C2H5)3* on the clean face didn't stay as they were. The lowest of those became Al(C2H5)2* + C2H5*, 0.38 eV below the given state, which may be short-lived."]}, "run_times": ["a search for a fragment's layers with the learned potential PET-MAD (128 atoms): 2,204 s on 16 vCPUs (AMD EPYC).", "anneals by molecular dynamics, and relaxations with a learned potential, and not DFT (80 atoms): 141 s on one shared H100.", "relaxations with a learned potential, and not DFT, 2 runs (80 to 102 atoms): 2 s each on one shared H100.", "rev-vdW-DF2 relaxation of a slab in our DFT code, 11 runs (80 to 102 atoms): 71 to 266 s each on 16 vCPUs (AMD EPYC, Intel Xeon).", "rev-vdW-DF2 single point on a slab in our DFT code, with a search for lower electronic states, 7 runs (80 to 102 atoms): 77 to 904 s each on 16 vCPUs (AMD EPYC, Intel Xeon).", "a search for a fragment's poses with the learned potential PET-MAD (86 atoms): 1,463 s on 16 vCPUs (AMD EPYC).", "a search for a fragment's poses among spectators with the learned potential PET-MAD (102 atoms): 1,754 s on 16 vCPUs (Intel Xeon).", "a search for spectators' places around a held fragment with the learned potential PET-MAD (102 atoms): 123 s on 16 vCPUs (AMD EPYC).", "r²SCAN+rVV10 single point on a slab in our DFT code, with a search for lower electronic states, 4 runs (80 to 102 atoms): 139 to 217 s each on 16 vCPUs (AMD EPYC, Intel Xeon).", "optB88-vdW single point on a slab in our DFT code, with a search for lower electronic states, 4 runs (80 to 102 atoms): 48 to 118 s each on 16 vCPUs (AMD EPYC, Intel Xeon).", "RPBE single point on a slab in our DFT code, with a search for lower electronic states, 4 runs (80 to 102 atoms): 31 to 109 s each on 16 vCPUs (AMD EPYC, Intel Xeon).", "rev-vdW-DF2 force constants of an adsorbate by finite differences in our DFT code, 4 runs (102 atoms): 266 to 1,085 s each on 16 vCPUs (AMD EPYC, Intel Xeon).", "rev-vdW-DF2 relaxation with a molecule's height held in our DFT code, with the learned potential PET-MAD choosing the steps, 2 runs (102 atoms): 129 to 615 s each on 16 vCPUs (Intel Xeon)."]}